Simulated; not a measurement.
{"formula": "SrZnTi2O6", "space_group": "C2/c", "property": "surface energy and band edges", "of": {"face": "(1 1 0)", "termination": "O, with Sr at 0.33 Å beneath it as cut"}, "method": {"name": "r²SCAN on a slab, with HSE06 for the band edges that are marked so", "program": "dft", "known_error": "In our tests on ten faces, ionisation energies were on average 0.4 eV off in HSE06 and 0.8 in r²SCAN, and up to 1.1 and 1.7 too low (MgO), and seven faces' affinities 0.3 and 0.4 eV off on average, and up to 0.9 and 1.2; the surface energy is untested."}, "notes": ["The cut breaks 9.2 Sr–O (2.51 to 2.54 Å) and 4.6 Zn–O (2.00 Å) bonds per nm², for the two new faces together.", "The slab is bare and stoichiometric. A learned potential (PET-OMat) chose its cut and starting positions, from which r²SCAN relaxed it, with its middle held. A reconstruction may have been missed.", "The remaining notes are on the crystal's structure and ground state.", "In a wide-gap oxide of Ti, V, Nb, Ta, Mo or W, the gap in r²SCAN is typically 0 to 15% below the measured edge of absorption, by our tests."], "caution": "Some of these results are doubtful; see the notes after them.", "structure": {"cell": {"a": 9.247, "b": 11.028, "c": 6.262, "beta": 114.74}, "sites": [["Sr", "4e", 0, 0.1061, 0.25], ["Zn", "4e", 0, 0.7973, 0.25], ["Ti", "8f", 0.146, 0.4212, 0.1734], ["O", "8f", 0.0958, 0.2713, 0.06], ["O", "8f", 0.1181, 0.4558, 0.4535], ["O", "8f", 0.1379, 0.0808, 0.6889]], "relaxed_in": "r²SCAN", "starting_structure": "a calculated one from the Alexandria database", "slab": {"atoms": 60, "thickness_A": 20.0, "surface_cell": {"a": 6.26, "b": 7.2, "gamma": 74.4}}}, "values": {"surface_energy_J_per_m2": 0.76, "ionisation_energy_eV": 6.21, "electron_affinity_eV": 2.46, "ionisation_energy_hse06_eV": 7.02, "electron_affinity_hse06_eV": 2.0, "gap_at_face_eV": 3.75, "tensile_surface_stress_averaged_over_directions_N_per_m": 0.6, "outer_atoms_move_out_from_slab_middle_A": {"O": 0.02}}, "ground_state": {"method": "r²SCAN", "program": "dft", "energy_above_hull_meV_per_atom": 69, "magnetic_order": "none"}, "notes_on_the_results": {"notes": ["The surface stress isn't converged with thickness: a thinner slab gives 0.9 N/m."]}, "run_times": {"this_property": ["The learned potential PET-OMat, first guess at the structure, which DFT may not use (20 atoms): 11 s on 4 vCPUs (AMD EPYC).", "The learned potential PET-OMat, screening and relaxations of candidate slabs, 3 runs (at most 128 atoms): from 92 s (1 face) to 13 min (14 faces) on 16 vCPUs, summing to 17 min.", "r²SCAN relaxation in a fixed cell, 6 runs (cell with vacuum): from 19 s (40 atoms, 9 k-points, 8 steps) to 71 s (60 atoms, 9 k-points, 7 steps) on 16 vCPUs, summing to 3.6 min.", "r²SCAN single point, 6 runs (cell with vacuum): from 12 s to 22 s (both of those: 40 atoms, 12 k-points) on 16 vCPUs, summing to 95 s.", "r²SCAN single point, 6 runs: from 11 s (20 atoms, 45 k-points) to 45 s (40 atoms, 4 k-points, cell with vacuum) on 4 vCPUs (Intel Xeon), summing to 3.0 min.", "r²SCAN single point with band energies, 3 runs (60 atoms, bands at 20 k-points, cell with vacuum): from 29 s to 50 s (both of those: 12 k-points) on 16 vCPUs, summing to 1.9 min.", "r²SCAN single point with band energies, 2 runs (20 atoms, bands at 1 k-point): 10 s (3×3×3 k-mesh) and 12 s (24 k-points) on 4 vCPUs (Intel Xeon).", "HSE06 single point with band energies (20 atoms, 3×3×3 k-mesh, bands at 4 k-points): 24 s on 16 vCPUs (Intel Xeon).", "HSE06 single point, 3 runs (40 atoms, 4 k-points, cell with vacuum): 29 to 66 s each on 16 vCPUs, summing to 2.3 min.", "Together these used 7.5 vCPU-hours.", "These runs were for 3 cuts of its faces together."]}}